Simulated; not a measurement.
{"formula": "Al3FeC3", "space_group": "R-3m", "property": "random alloy", "of": {"alloy": "(Al1-xFex)4C3", "x": 0.25}, "method": {"name": "r²SCAN on a special quasirandom cell of 56 atoms, at 0 K and without the entropy of mixing", "program": "The DFT code, and icet 4.0 for the arrangement", "known_error": "We have no test on such alloys, and in our tests on eight alloys of two metals, the mixing energy missed the measured or fitted one by 17 meV per atom on average, and by 48 in Cu–Au."}, "notes": ["In our tests on metals, r²SCAN made strong magnets' moments 14% too large on average, and gave moments to many that have no magnetic order, which can also shift a mixing energy.", "The distances are means over each shared site's 4 nearest atoms.", "Fe is spread evenly over 2 kinds of site, though real atoms may prefer one.", "r²SCAN puts the magnetic metals Cr, Fe and Co too low in energy beside many of their compounds, so one that has been made can seem unstable, most of all where that element is among its competing phases. In our tests, the formation energies of CoSb, Co₂P, Zr₂Co, HfCo₂, FeGe, FeSi and Cr₃Si lay about 0.1 to 0.2 eV per atom above measured ones, but those of Pt's alloys with Cr or Fe (CrPt₃, FePt, FePt₃ and Fe₃Pt) lay about as far below."], "caution": "Some of these results are doubtful; see the notes after them.", "structure": {"cell": {"a": 3.343, "c": 24.705}, "sites": [[{"Al": 0.75, "Fe": 0.25}, "6c", 0, 0, 0.1301], [{"Al": 0.75, "Fe": 0.25}, "6c", 0, 0, 0.2948], ["C", "3a", 0, 0, 0], ["C", "6c", 0, 0, 0.2165]], "relaxed_in": "r²SCAN", "starting_structure": "one between the relaxed Al4C3 and Fe4C3, both begun in the structure of Al4C3, which is a measured one from the Crystallography Open Database"}, "values": {"mixing_energy_meV_per_atom": 108.2, "interaction_parameter_eV_per_shared_site": 1.01, "formation_energy_eV_per_atom": 0.054, "net_spin_moment_μB_per_atom": null, "mean_sizes_of_spin_moments_in_atomic_spheres_μB": {"Fe": 2.85}, "density_g_per_cm3": 3.6, "volume_Å3_per_atom": 11.39, "volume_above_vegards_law_percent": 3.4, "mean_nearest_neighbour_distances_Å": {"Al–C": 2.05, "Fe–C": 2.06}}, "ground_state": {"method": "r²SCAN", "program": "dft", "energy_above_hull_meV_per_atom": 240}, "notes_on_the_results": {"notes": ["Those differ slightly, which adds to the error of any difference between the runs, and can by itself fail a check.", "The cell has no gap in r²SCAN, so HSE06 wasn't run.", "Among measured and predicted phases the hull is of Al4C3 (R-3m), Fe2Al (P-3m1) and C, and lies 132 meV per atom below the end members in this structure, from which the mixing energy is taken.", "The mixing energy takes the end members on the cell's own k-points, and would be 108.2 meV per atom with them on their usual meshes. In our tests on small cells of metals, the k-points left errors of up to 4 meV per atom in the mixing energy.", "The cell's spins were started in the antiferromagnetic order that was found for Fe4C3. No other start was tried, so a lower state may exist, and a real alloy's spins may be disordered. The mixing energy is taken from each end member's own lowest state, which for Al4C3 has no moments.", "The structure is the supercell's average, in Al4C3's symmetry, and the atoms lie up to 0.12 Å from its sites. A learned potential took the relaxation's first steps, and DFT finished it.", "The formation energy is relative to fcc Al, ferromagnetic bcc Fe and graphite.", "The cell's net moment of 0.01 μB per atom doesn't count as a value, since it may depend on this one arrangement, and on how its spins were started."]}, "run_times": {"this_property": ["r²SCAN single point, 2 runs (7 atoms): 3 s (121 k-points, spin-polarised) and 3 s (578 k-points) on 4 vCPUs (AMD EPYC).", "r²SCAN relaxation (7 atoms, 121 k-points, 5 steps): 3 s on 4 vCPUs (AMD EPYC).", "r²SCAN single point with band energies, 2 runs (7 atoms, 121 k-points): 3 s (bands at 95 k-points) and 9 s (bands at 22 k-points) on 4 vCPUs.", "The learned potential PET-OMat, first guess at the structure, which DFT may not use (7 atoms): 8 s on 4 vCPUs (AMD EPYC).", "r²SCAN single point, 31 runs: from 6 s to 43 s (both of those: 7 atoms, 578 k-points, spin-polarised, light settings) on 4 vCPUs, summing to 9.6 min.", "r²SCAN single point, 15 runs: from 10 s (14 atoms, 392 k-points, spin-polarised, light settings) to 9.9 min (56 atoms, 192 k-points, spin-polarised) on 16 vCPUs (Intel Xeon), summing to 15 min.", "r²SCAN relaxation, 10 runs (spin-polarised): from 13 s (7 atoms, 722 k-points, 7 steps) to 9.9 min (56 atoms, 72 k-points, 7 steps) on 16 vCPUs, summing to 14 min.", "r²SCAN relaxation, 2 runs (7 atoms, spin-polarised): 11 s (338 k-points, 2 steps) and 28 s (169 k-points, 12 steps) on 4 vCPUs (Intel Xeon).", "r²SCAN single point, 2 runs (7 atoms, 578 k-points, spin-polarised, light settings): 61 s to 5.3 min each on 4 vCPUs (Intel Xeon).", "r²SCAN relaxation (7 atoms, 675 k-points, spin-polarised, 4 steps): 64 s on 16 vCPUs (Intel Xeon).", "r²SCAN single point with band energies (14 atoms, 968 k-points, bands at 165 k-points, spin-polarised): 37 s on 16 vCPUs (AMD EPYC).", "The learned potential PET-OMat, relaxations of the shaken end members, with the choice of their supercell (56 atoms): 15 s on 4 vCPUs (Intel Xeon).", "icet and the learned potential PET-OMat, search for a special quasirandom structure, and its relaxation to start DFT from (56 atoms): 21 s on 4 vCPUs (Intel Xeon).", "Together these used 9.3 vCPU-hours.", "Its runs, timed or not, include those on its pure end members."]}}